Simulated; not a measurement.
{"formula": "Ag2SeS3", "space_group": "Cc", "property": "effective masses", "method": {"name": "r²SCAN without spin–orbit coupling or phonons, as the bare bands' conductivity masses, averaged over each edge's carriers at 300 K", "program": "The DFT code and BoltzTraP2 26.3.1", "known_error": "In our tests against HSE06 with spin–orbit coupling, r²SCAN's mean masses were 8% off for the electrons of 12 semiconductors and 13% off for the holes of nine, which were mostly too light."}, "notes": ["A carrier's mass is the harmonic mean over directions.", "The distance to the next band is the least at one k-point, among the states within 0.1 eV of the edge.", "The remaining notes are on the crystal's structure and ground state.", "r²SCAN puts Cu's and Ag's filled d levels too high, so such a compound's gap is typically 0.6 to 1.1 eV too narrow, and can close."], "structure": {"cell": {"a": 6.632, "b": 11.277, "c": 7.858, "beta": 113.17}, "sites": [["Ag", "4a", 0, 0.0313, 0], ["Ag", "4a", 0.0461, 0.3007, 0.5504], ["Se", "4a", 0.0262, 0.36, 0.0594], ["S", "4a", 0.3929, 0.3785, 0.1849], ["S", "4a", 0.4215, 0.0173, 0.1646], ["S", "4a", 0.4692, 0.2845, 0.7267]], "relaxed_in": "r²SCAN", "starting_structure": "a calculated one from the Alexandria database"}, "values": {"electron_mass_mₑ": 0.63, "electron_masses_by_direction_mₑ": {"at 11° from a": 0.41, "along b": 0.58, "at 11° from the normal to the ab plane": 1.6}, "electron_density_of_states_mass_mₑ": 0.86, "effective_density_of_conduction_states_at_300_K_per_cm3": 2e+19, "conduction_bottom_at": "Γ", "distance_to_the_next_conduction_band_eV": 0.18, "hole_mass_mₑ": 1.7, "hole_masses_by_direction_mₑ": {"along b": 1.2, "at 3° from a": 1.5, "at 3° from the normal to the ab plane": 4.1}, "hole_density_of_states_mass_mₑ": 1.7, "effective_density_of_valence_states_at_300_K_per_cm3": 5.5e+19, "valence_top_at": "Γ", "distance_to_the_next_valence_band_eV": 0.04}, "ground_state": {"method": "r²SCAN", "program": "dft", "energy_above_hull_meV_per_atom": 71, "magnetic_order": "none"}, "run_times": {"this_property": ["r²SCAN single point with band energies, 5 runs (12 atoms, 36 k-points): from 14 s (bands at 72 k-points) to 31 s (bands at 320 k-points) on 16 vCPUs (AMD EPYC), summing to 2.0 min.", "BoltzTraP2, band interpolation and Boltzmann transport (12 atoms, 7 bands, 586 irreducible k-points): 7 s on 4 vCPUs (AMD EPYC).", "Together these used 32 vCPU-minutes."]}}